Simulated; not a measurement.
{"formula": "HfTi2Ni2Pd2As4", "space_group": "Pm", "property": "band gap", "method": {"name": "HSE06, without phonons or spin–orbit coupling, but for the values that name the coupling", "program": "dft", "known_error": "In our tests HSE06 closed several narrow gaps, of up to 0.3 eV, and an optical one of 0.75 eV. A zero can also be false where the real crystal has a lower symmetry."}, "values": {"band_gap_eV": 0.0, "band_gap_with_spin_orbit_eV": 0.0}, "structure": {"cell": {"a": 6.374, "b": 3.738, "c": 7.434, "beta": 91.8}, "sites": [["Hf", "1a", 0, 0, 0], ["Ti", "1a", 0.4999, 0, 0.1225], ["Ti", "1b", 0.9258, 0.5, 0.6249], ["Ni", "1b", 0.3113, 0.5, 0.8731], ["Ni", "1b", 0.8308, 0.5, 0.2524], ["Pd", "1a", 0.0963, 0, 0.3772], ["Pd", "1a", 0.6074, 0, 0.7341], ["As", "1a", 0.2125, 0, 0.695], ["As", "1a", 0.6975, 0, 0.4169], ["As", "1b", 0.2348, 0.5, 0.1879], ["As", "1b", 0.7001, 0.5, 0.9463]], "relaxed_in": "r²SCAN", "starting_structure": "a calculated one from the Open Quantum Materials Database"}, "ground_state": {"method": "r²SCAN", "program": "dft", "energy_above_hull_meV_per_atom": 36, "band_gap_eV": 0.0, "band_gap_with_spin_orbit_eV": 0.0, "magnetic_order": "none"}, "notes_on_the_results": {"notes": ["The valence and conduction bands overlap, by at least 0.49 eV.", "When HSE06 is made self-consistent with spin–orbit coupling, any gap is still under 0.05 eV."]}, "run_times": {"this_property": ["HSE06 single point with band energies (11 atoms, 105 k-points, bands at 16 k-points): 87 s on 16 vCPUs (Intel Xeon).", "HSE06+SOC single point with band energies (11 atoms, 105 k-points, bands at 4 k-points): 6.5 min on 32 vCPUs (Intel Xeon).", "Together these used 3.9 vCPU-hours."]}}